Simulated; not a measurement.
{"formula": "CaIn", "space_group": "Pm-3m", "property": "surface energy and work function", "of": {"face": "(1 0 0)", "terminations": ["Ca, with In at 1.92 Å beneath it as cut", "In, with Ca at 1.92 Å beneath it as cut"]}, "method": {"name": "r²SCAN on a slab", "program": "dft", "known_error": "In our r²SCAN tests, work functions were 0.2 eV too low on average and up to 0.7 (37 faces of 16 crystals), and five elements' mean surface energies within 21% of measurement; compounds' are untested."}, "notes": ["The surface stress is rough: in our test on one face of a metal, it went from 0.8 to 1.9 N/m with the mesh and the thickness.", "The cut breaks 27.1 Ca–In (3.32 Å) and 6.8 Ca–Ca (3.84 Å) bonds per nm², for the two new faces together.", "The slab's two sides differ, so its energy and stress are their means, and any pair of numbers is in the order of the terminations.", "The slab is bare and stoichiometric. A learned potential (PET-OMat) chose its cut and starting positions, from which r²SCAN relaxed it, with its middle held. A reconstruction may have been missed, and no other thickness was tried.", "The remaining notes are on the crystal's structure and ground state.", "A real form can lie above another if it is made at high pressure or temperature. DFT can also misrank two forms, as r²SCAN puts rutile above anatase, and hcp Co above bcc."], "caution": "The crystal's structure or ground state is in some doubt; see the notes after the results.", "structure": {"cell": {"a": 3.839}, "sites": [["Ca", "1a", 0, 0, 0], ["In", "1b", 0.5, 0.5, 0.5]], "relaxed_in": "r²SCAN", "starting_structure": "a calculated one from the Materials Project", "slab": {"atoms": 8, "thickness_A": 15.4, "surface_cell": {"a": 3.84, "b": 3.84, "gamma": 90.0}}}, "values": {"mean_surface_energy_J_per_m2": 0.91, "work_function_eV": [2.78, 4.06], "mean_tensile_surface_stress_averaged_over_directions_N_per_m": 0.5, "outer_atoms_move_out_from_slab_middle_A": [{"Ca": -0.07}, {"In": -0.1}]}, "ground_state": {"method": "r²SCAN", "program": "dft", "energy_above_hull_meV_per_atom": 7, "magnetic_order": "none"}, "notes_on_the_results": {"notes": ["Another cut of this face gives 1.01 J/m².", "The remaining notes are on the crystal's structure and ground state.", "The crystal lies 7 meV per atom above another structure of this formula, one from the Materials Project in space group I4/mmm."]}, "run_times": {"this_property": ["The learned potential PET-OMat, first guess at the structure, which DFT may not use (2 atoms): 10 s on 4 vCPUs (AMD EPYC).", "The learned potential PET-OMat, screening and relaxations of candidate slabs, 3 runs (at most 112 atoms): from 16 s (1 face) to 2.1 min (8 faces) on 16 vCPUs, summing to 2.8 min.", "r²SCAN relaxation in a fixed cell (12 atoms, 70 k-points, cell with vacuum, 4 steps): 31 s on 4 vCPUs (AMD EPYC).", "r²SCAN single point, 2 runs: 11 s (2 atoms, 3,600 k-points) and 38 s (12 atoms, 150 k-points, cell with vacuum) on 4 vCPUs.", "r²SCAN relaxation in a fixed cell (8 atoms, 100 k-points, cell with vacuum, 4 steps): 69 s on 4 vCPUs (Intel Xeon).", "r²SCAN relaxation in a fixed cell, 3 runs (cell with vacuum): from 12 s (14 atoms, 49 k-points, 4 steps) to 68 s (28 atoms, 28 k-points, 5 steps) on 16 vCPUs (Intel Xeon), summing to 97 s.", "r²SCAN single point, 6 runs: from 11 s (2 atoms, 3,825 k-points) to 42 s (14 atoms, 100 k-points, cell with vacuum) on 4 vCPUs (Intel Xeon), summing to 2.7 min.", "r²SCAN single point, 2 runs (cell with vacuum): 20 s (16 atoms, 120 k-points) and 55 s (28 atoms, 60 k-points) on 16 vCPUs (Intel Xeon).", "Together these used 1.9 vCPU-hours.", "These runs were for 5 cuts of its faces together."]}}